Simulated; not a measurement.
{"property": "adsorption energy", "adsorbate": "SiMe3(NMe2)", "adsorbate_name": "(dimethylamino)trimethylsilane", "adsorbate_formula": "C5H15NSi", "surface": "bare Rh(111)", "series": ["Adsorption of trimethylsilyl compounds, Me3SiX, on bare Rh(111), changing the group X", "Adsorption of SiMe3(NMe2) on the close-packed faces of bare metals, changing the metal"], "definition": "The energy of the slab with one adsorbate, less those of the relaxed clean slab and the free adsorbate, so that a negative one means binding. It has no zero-point, thermal or spin–orbit term.", "method": "Plane-wave PAW DFT, with a dipole correction and Gaussian smearing of 0.2 eV, extrapolated to none. r²SCAN+rVV10 relaxed the slabs at a cutoff of 570 eV with a shifted 2×2 mesh, and their energies are single points with a Γ-centred 3×3 mesh. rev-vdW-DF2 and vdW-DF2 each relaxed the lowest structure and its references again, with no search of its own (so a looser form may be lower in it) and with the slab scaled to its own lattice, at 510 eV (570 for vdW-DF2). The free adsorbate is in a box, at Γ with 0.01 eV of smearing, relaxed from a conformer that the learned potential OrbMol chose. The DFT code's cutoffs are the middle of a smooth edge, and its single points have its search for lower electronic states. The slab's runs have no spin, though r²SCAN+rVV10 would lower the clean one's free energy at this smearing by 0.10 eV by making it magnetic, which is probably an artefact.", "slab": "The slab was cut from the bulk crystal, with 4 atomic layers. The lowest 2 are held at the bulk's places. Its cell has 64 Rh, and one adsorbate on one side, which is 1.01 per nm².", "search": "The learned potential PET-MAD with D3 and another learned potential proposed poses from 240 starts and 48 further moves. DFT took a few steps in 9 trials, and went on to relax 3. The search was for the whole molecule, and didn't look for its reactions, whose products may lie much lower. Starts were put in contact, so a barrier may lie between the gas and a structure here.", "known_errors": "Against 16 measured energies of NH₃ and small organic molecules on Cu, Ag, Au and Pt, r²SCAN+rVV10 failed our check. It missed them by 0.22 eV on average (31% of their mean), always binding too strongly, and changes between like cases by 0.22 eV (42%). The other methods' errors in the energies were 11% in rev-vdW-DF2, 34% in vdW-DF2 and 55% in RPBE (4 cases). None of those adsorbates had Si. Against the RPA on its own structures, on Cu, Ru, Mo and TiN, r²SCAN+rVV10 bound molecules more strongly by 0.42 eV on average (44%, in 38 cases), and atoms and radicals by 0.45 eV (12%, in 17). rev-vdW-DF2 did so by 21% and 13%. In 70 random cases, two searches that were at least as thorough as this one differed by over 0.05 eV in five (by up to 1.2 eV, or about 50%), and in a sixth only one of them found a minimum with the molecule whole. So a lower structure is missed in a few per cent or more. In 25 cases, 1.3 to 2 times the area moved the energy by 0.02 eV on average (1%), and 0.19 at most. On ten metallic faces two more held layers moved CO's and O's energies by 0.06 eV on average (2%), and by 0.13 at most.", "adsorption_energy_eV": {"r²SCAN+rVV10": -1.54, "rev-vdW-DF2": -1.21, "vdW-DF2": -0.81}, "agreement": "The 3 functionals agree on the sign. They span 0.73 eV, or 47% of r²SCAN+rVV10's value.", "log10_of_the_desorption_rate_per_s": {"about": "Only an estimate, which takes the binding energy for the barrier. Its prefactor of 1e16 per second is assumed, and could be off by two or three powers of ten. Each 0.1 eV of error in the energy is about another, and r²SCAN+rVV10 mostly binds too strongly, so the true rate is probably higher, and may lie outside the range. A reaction may come first.", "150 °C": {"r²SCAN+rVV10": -2, "range_over_the_functionals": [-2, 6]}, "300 °C": {"r²SCAN+rVV10": 2, "range_over_the_functionals": [2, 9]}}, "in_r²SCAN+rVV10": {"geometry": {"about": "A bond here is a distance within 0.4 Å of the sum of two covalent radii, or 0.3 Å with H.", "binding": "Its N is bonded to 1 Rh of the surface.", "bonds_to_the_surface": {"adsorbate N (which had bonds to 2 C and 1 Si) to surface Rh": {"ang": [2.25], "bond_index_ICOBI": [0.32]}}, "height_of_its_lowest_N_over_the_outermost_Rh_ang": 2.44, "its_most_changed_bonds_free_and_adsorbed_ang": {"Si–N": [[1.735, 1.829]], "C–N": [[1.449, 1.481], [1.449, 1.481]], "Si–C": [[1.877, 1.858], [1.869, 1.858], [1.869, 1.878]]}, "angles_free_and_adsorbed_deg": {"at its bonded N": [[111.6, 120.0, 120.1], [106.8, 109.0, 109.0]]}, "largest_move_in_the_slab_but_for_H_ang": {"Rh": 0.22}, "shortest_distance_to_its_periodic_images_ang": 5.13}, "parts_of_the_energy_eV": {"straining_the_slab": 0.17, "straining_the_adsorbate": 0.33, "between_its_periodic_images_without_the_slab": -0.01, "joining_the_two_in_those_shapes": -2.03}, "rVV10's_term_within_the_whole_eV": -0.77, "bader_charges_e": {"net_on_the_adsorbate's_atoms": 0.12, "at_its_closest_bonds_before_and_after": {"adsorbate N (which had bonds to 2 C and 1 Si)": [-1.51, -1.36], "surface Rh": [-0.06, 0.1]}}, "dipole_of_the_free_adsorbate_debye": 0.21, "work_function_clean_and_covered_eV": [5.23, 3.69], "d_band_centre_of_the_clean_site_from_the_fermi_level_eV": {"Rh": -1.91}, "other_relaxed_structures": [{"binding": "2 of its H are each bonded to 1 Rh of the surface.", "closest_bonds": ["adsorbate H (which had bonds to 1 C) to surface Rh, 1.97 Å", "adsorbate H (which had bonds to 1 C) to surface Rh, 1.97 Å"], "energy_from_the_same_zero_eV": -1.11}], "structure": {"about": "In Å, from the slab's nearest atom, with z along the outward normal.", "cell_ang": [[10.714, 0.0, 0.0], [-5.357, 9.279, 0.0], [0.0, 0.0, 27.0]], "adsorbate": ["Si 1.09 -0.63 3.20", "C 0.67 -0.38 5.02", "H -0.26 -0.85 5.32", "H 1.47 -0.84 5.60", "H 0.64 0.67 5.31", "C 1.17 -2.46 2.91", "H 1.74 -2.91 3.73", "H 1.71 -2.73 1.99", "H 0.19 -2.96 2.88", "C 2.72 0.20 2.90", "H 3.22 -0.15 1.98", "H 3.39 -0.07 3.72", "H 2.67 1.29 2.85", "C -1.54 -0.48 2.60", "N -0.25 0.15 2.23", "C -0.35 1.58 2.60", "H -1.55 -1.54 2.35", "H -2.36 0.01 2.05", "H -1.75 -0.35 3.67", "H 0.57 2.11 2.35", "H -0.56 1.69 3.67", "H -1.18 2.05 2.05"], "nearest_atoms_of_the_slab": ["Rh 0.00 0.00 0.00", "Rh 2.70 0.00 -0.21", "Rh 1.35 -2.33 -0.21", "Rh -1.34 2.33 -0.23", "Rh -2.69 0.00 -0.23", "Rh 1.35 2.33 -0.23", "Rh -1.34 -2.34 -0.23", "Rh 5.37 0.00 -0.22", "Rh 2.69 -4.64 -0.22", "Rh 4.04 -2.33 -0.22", "Rh 0.00 -4.65 -0.22", "Rh 4.03 2.32 -0.22", "Rh -4.02 2.32 -0.22", "Rh 0.01 4.64 -0.22", "Rh -4.02 -2.33 -0.22"]}}, "as_the_other_functionals_relaxed_it": {"rev-vdW-DF2": {"lattice_longer_by_percent": 0.6, "bond_from_its_N_to_Rh_ang": 2.29}, "vdW-DF2": {"lattice_longer_by_percent": 4.3, "binding": "Its N is near enough to the surface's Rh for a long or partial bond.", "distance_from_its_N_to_Rh_ang": 2.58}}, "orbital_levels_from_the_vacuum_eV": {"about": "An empty level within 1.2 eV of the vacuum is left out.", "r²SCAN+rVV10": {"free_adsorbate": {"highest_filled": -4.97}}}, "runs_below": "They are those on the slab with its adsorbate, and any that ran out of memory. The references' had like inputs, and are left out with their warnings. The first steps were stopped after six on purpose, which the DFT code can call a failure.", "run_times": ["relaxations with a learned potential, and not DFT (86 atoms): 28 s on one shared H100.", "search for poses with the learned potential PET-MAD-S 1.6.0 and D3 (86 atoms): 1,380 s on 16 vCPUs (Intel Xeon).", "r²SCAN+rVV10 first steps from several poses in the DFT code, 3 runs (86 atoms): 320 to 1,193 s each on 8 vCPUs (AMD EPYC, Intel Xeon).", "r²SCAN+rVV10 relaxation, 2 runs (86 atoms): 260 to 663 s each on 8 vCPUs (Intel Xeon).", "r²SCAN+rVV10 single point, 2 runs (86 atoms): 431 to 2,022 s each on 8 vCPUs (AMD EPYC, Intel Xeon).", "rev-vdW-DF2 relaxation (86 atoms): 290 s on 8 vCPUs (AMD EPYC).", "rev-vdW-DF2 single point (86 atoms): 113 s on 8 vCPUs (AMD EPYC).", "vdW-DF2 relaxation (86 atoms): 699 s on 8 vCPUs (Intel Xeon).", "vdW-DF2 single point (86 atoms): 290 s on 8 vCPUs (Intel Xeon)."]}